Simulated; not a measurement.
{"material": "amorphous Zr₀.₆Ca₀.₄O₁.₆ on GaN", "family": "amorphous insulators on GaN and silicon carbide", "design": {"channel": "GaN", "host": "Zr", "guest": "Ca", "share": 0.4, "nitrogen": 0}, "what": "one periodic stack of amorphous Zr₀.₆Ca₀.₄O₁.₆ and GaN(0001), with two interfaces", "formula": "Ca17Ga120Zr25H18N120O76", "method": "Quenched from the melt with the learned potential PET-MAD, and partly relaxed in r²SCAN with the channel's inner planes held. The barriers use this stack's line-up, HSE06 edges for the channel, and dielectric-dependent PBE0 edges for the vibrating glass. The channel is two mirrored halves, whose backs are capped with hydrogen and face each other across a gap.", "check_against_measurements": {"summary": "Barriers for holes were compared with 18 photoemission values from three groups, mostly of simple oxides on GaN. A change of insulator within one group's values was 0.63 eV off, against 1.03 eV for predicting no change, but among the metal oxides alone it was hardly better than predicting no change. Barriers for electrons failed the same check (1.6 eV off, no better than no change), and oxynitrides, the interface's own dipole and the other properties are unchecked.", "properties": {"barrier for holes": {"bar": "missed, with an error in a change of 0.63 eV, where 0.5 was allowed and predicting no change gives 1.03", "least_change_taken_as_resolved": "0.65 eV"}}, "failed": {"barrier for electrons": "an error in a change of 1.63 eV, against a bar of 0.50 and 1.60 for predicting no change"}}, "known_limit": "Against 12 measured cases on GaN and SiC, ten of this method's conduction edges were within about 0.8 eV, as often high as low. MgO's was about 3 eV too low, and that of an oxide of Al and Ti 1.5 eV too high. So a change in the barrier for electrons between insulators was no better than predicting none.", "caveats": ["By our own rule, a cell is partly crystallised if its cations' strongest Bragg peak is over half a perfect crystal's. Glassy ones have 0.15 to 0.4 of it, and some lie between.", "The hybrid's gaps of these glasses can miss those of real films by about 2 eV either way. Silica's is 9.9 eV against a measured 8.9 (Afanas'ev and Stesmans, 2000), and MgO's barriers on GaN are 2.3 eV for holes and 0.1 for electrons, against a measured 1.2 and 2.8 (Supardan and colleagues, 2019)."], "against_photoemission": "This very pair wasn't compared. In the check's ZrO₂ on GaN, the insulator's conduction edge over the channel's valence edge is 0.32 eV below one group's measured value, and the barrier for holes is 0.75 eV above one group's measured value. This design may miss by another amount.", "quench_ps": 13.8, "partly_crystallised": false, "strongest_bragg_peak_of_the_cations": 0.228, "barriers_ev": {"electrons": 1.351, "holes": 1.289}, "r2scan_gap_at_one_k_point_ev": 2.182, "largest_force_left_ev_angstrom": 0.055, "structure_from_learned_potential": {"lattice_angstrom": [[9.567, 5.524, 0.0], [-9.567, 5.524, 0.0], [0.0, 0.0, 47.358]], "sites_fractional": [["Ga", 0.0065, 0.5015, 0.5913], ["Ga", 0.1716, 0.8314, 0.5918], ["Ga", 0.0003, 0.9847, 0.5951], ["Ga", 0.166, 0.3286, 0.5926], ["Ga", 0.3405, 0.6707, 0.5934], ["Ga", 0.3293, 0.1617, 0.5902], ["Ga", 0.4999, 0.4978, 0.595], ["Ga", 0.6717, 0.8371, 0.5934], ["Ga", 0.5004, 0.9992, 0.5911], ["Ga", 0.6641, 0.3303, 0.5818], ["Ga", 0.8341, 0.6614, 0.5926], ["Ga", 0.8392, 0.1674, 0.5943], ["N", 0.1741, 0.6673, 0.5784], ["N", 0.3346, 0.9989, 0.5775], ["N", 0.1608, 0.1591, 0.579], ["N", 0.3353, 0.4994, 0.5801], ["N", 0.5049, 0.8345, 0.5785], ["N", 0.4974, 0.3327, 0.5781], ["N", 0.6666, 0.6648, 0.5804], ["N", 0.8394, 0.0003, 0.58], ["N", 0.6699, 0.1649, 0.5783], ["N", 0.8342, 0.4962, 0.5775], ["N", 0.0014, 0.8238, 0.5782], ["N", 0.0028, 0.3327, 0.5786], ["Ga", 0.1685, 0.6674, 0.5376], ["Ga", 0.3331, 0.9993, 0.537], ["Ga", 0.1641, 0.165, 0.538], ["Ga", 0.3332, 0.5001, 0.5385], ["Ga", 0.5005, 0.8325, 0.5377], ["Ga", 0.4969, 0.3339, 0.5363], ["Ga", 0.6663, 0.6666, 0.5386], ["Ga", 0.8348, 0.0, 0.5387], ["Ga", 0.6676, 0.1634, 0.5365], ["Ga", 0.8363, 0.5026, 0.5362], ["Ga", 0.0005, 0.833, 0.5377], ["Ga", 0.0003, 0.3328, 0.5379], ["N", 0.0, 0.5, 0.5241], ["N", 0.1667, 0.8333, 0.5241], ["N", 0.0, 0.0, 0.5241], ["N", 0.1667, 0.3333, 0.5241], ["N", 0.3333, 0.6667, 0.5241], ["N", 0.3333, 0.1667, 0.5241], ["N", 0.5, 0.5, 0.5241], ["N", 0.6667, 0.8333, 0.5241], ["N", 0.5, 0.0, 0.5241], ["N", 0.6667, 0.3333, 0.5241], ["N", 0.8333, 0.6667, 0.5241], ["N", 0.8333, 0.1667, 0.5241], ["Ga", 0.0, 0.5, 0.4828], ["Ga", 0.1667, 0.8333, 0.4828], ["Ga", 0.0, 0.0, 0.4828], ["Ga", 0.1667, 0.3333, 0.4828], ["Ga", 0.3333, 0.6667, 0.4828], ["Ga", 0.3333, 0.1667, 0.4828], ["Ga", 0.5, 0.5, 0.4828], ["Ga", 0.6667, 0.8333, 0.4828], ["Ga", 0.5, 0.0, 0.4828], ["Ga", 0.6667, 0.3333, 0.4828], ["Ga", 0.8333, 0.6667, 0.4828], ["Ga", 0.8333, 0.1667, 0.4828], ["N", 0.1667, 0.6667, 0.4693], ["N", 0.3333, 1.0, 0.4693], ["N", 0.1667, 0.1667, 0.4693], ["N", 0.3333, 0.5, 0.4693], ["N", 0.5, 0.8333, 0.4693], ["N", 0.5, 0.3333, 0.4693], ["N", 0.6667, 0.6667, 0.4693], ["N", 0.8333, 1.0, 0.4693], ["N", 0.6667, 0.1667, 0.4693], ["N", 0.8333, 0.5, 0.4693], ["N", 0.0, 0.8333, 0.4693], ["N", 1.0, 0.3333, 0.4693], ["Ga", 0.1667, 0.6667, 0.4279], ["Ga", 0.3333, 1.0, 0.4279], ["Ga", 0.1667, 0.1667, 0.4279], ["Ga", 0.3333, 0.5, 0.4279], ["Ga", 0.5, 0.8333, 0.4279], ["Ga", 0.5, 0.3333, 0.4279], ["Ga", 0.6667, 0.6667, 0.4279], ["Ga", 0.8333, 1.0, 0.4279], ["Ga", 0.6667, 0.1667, 0.4279], ["Ga", 0.8333, 0.5, 0.4279], ["Ga", 0.0, 0.8333, 0.4279], ["Ga", 1.0, 0.3333, 0.4279], ["N", 0.0, 0.5, 0.4144], ["N", 0.1667, 0.8333, 0.4144], ["N", 0.0, 0.0, 0.4144], ["N", 0.1667, 0.3333, 0.4144], ["N", 0.3333, 0.6667, 0.4144], ["N", 0.3333, 0.1667, 0.4144], ["N", 0.5, 0.5, 0.4144], ["N", 0.6667, 0.8333, 0.4144], ["N", 0.5, 0.0, 0.4144], ["N", 0.6667, 0.3333, 0.4144], ["N", 0.8333, 0.6667, 0.4144], ["N", 0.8333, 0.1667, 0.4144], ["Ga", 0.0, 0.5, 0.3731], ["Ga", 0.1667, 0.8333, 0.3731], ["Ga", 0.0, 0.0, 0.3731], ["Ga", 0.1667, 0.3333, 0.3731], ["Ga", 0.3333, 0.6667, 0.3731], ["Ga", 0.3333, 0.1667, 0.3731], ["Ga", 0.5, 0.5, 0.3731], ["Ga", 0.6667, 0.8333, 0.3731], ["Ga", 0.5, 0.0, 0.3731], ["Ga", 0.6667, 0.3333, 0.3731], ["Ga", 0.8333, 0.6667, 0.3731], ["Ga", 0.8333, 0.1667, 0.3731], ["N", 0.1667, 0.6667, 0.3596], ["N", 0.3333, 1.0, 0.3596], ["N", 0.1667, 0.1667, 0.3596], ["N", 0.3333, 0.5, 0.3596], ["N", 0.5, 0.8333, 0.3596], ["N", 0.5, 0.3333, 0.3596], ["N", 0.6667, 0.6667, 0.3596], ["N", 0.8333, 1.0, 0.3596], ["N", 0.6667, 0.1667, 0.3596], ["N", 0.8333, 0.5, 0.3596], ["N", 0.0, 0.8333, 0.3596], ["N", 1.0, 0.3333, 0.3596], ["H", 0.3333, 1.0, 0.338], ["H", 0.1667, 0.1667, 0.338], ["H", 0.3333, 0.5, 0.338], ["H", 0.5, 0.8333, 0.338], ["H", 0.6667, 0.6667, 0.338], ["H", 0.6667, 0.1667, 0.338], ["H", 0.8333, 0.5, 0.338], ["H", 0.0, 0.8333, 0.338], ["H", 1.0, 0.3333, 0.338], ["Ga", 0.9993, 0.4989, 0.0028], ["Ga", 0.1668, 0.8354, 0.0003], ["Ga", 0.9974, 0.0017, 0.0003], ["Ga", 0.1669, 0.3328, 0.9996], ["Ga", 0.334, 0.6694, 0.0002], ["Ga", 0.3329, 0.1675, 0.9995], ["Ga", 0.4972, 0.4979, 0.0008], ["Ga", 0.6643, 0.8331, 0.9988], ["Ga", 0.5021, 0.0091, 0.0023], ["Ga", 0.6716, 0.3405, 0.9997], ["Ga", 0.8366, 0.6685, 0.9991], ["Ga", 0.8312, 0.1676, 0.998], ["N", 0.1671, 0.6689, 0.0138], ["N", 0.3311, 0.0022, 0.0143], ["N", 0.1663, 0.1681, 0.0135], ["N", 0.3319, 0.5018, 0.0136], ["N", 0.4989, 0.837, 0.0131], ["N", 0.5008, 0.3321, 0.0132], ["N", 0.6669, 0.6656, 0.0127], ["N", 0.8307, 0.0015, 0.0129], ["N", 0.6715, 0.1741, 0.0141], ["N", 0.8352, 0.5038, 0.0144], ["N", 0.9995, 0.8351, 0.0133], ["N", 0.9995, 0.3301, 0.0132], ["Ga", 0.1674, 0.6676, 0.055], ["Ga", 0.3328, 0.0005, 0.0551], ["Ga", 0.1669, 0.1669, 0.0547], ["Ga", 0.333, 0.5001, 0.0548], ["Ga", 0.5004, 0.8338, 0.0546], ["Ga", 0.5003, 0.3327, 0.0546], ["Ga", 0.6672, 0.6669, 0.0542], ["Ga", 0.8331, 0.0006, 0.0542], ["Ga", 0.6685, 0.1685, 0.0549], ["Ga", 0.833, 0.5006, 0.0552], ["Ga", 0.9997, 0.8333, 0.0546], ["Ga", 0.9997, 0.3317, 0.0546], ["N", 0.0, 0.5, 0.0684], ["N", 0.1667, 0.8333, 0.0684], ["N", 0.0, 0.0, 0.0684], ["N", 0.1667, 0.3333, 0.0684], ["N", 0.3333, 0.6667, 0.0684], ["N", 0.3333, 0.1667, 0.0684], ["N", 0.5, 0.5, 0.0684], ["N", 0.6667, 0.8333, 0.0684], ["N", 0.5, 0.0, 0.0684], ["N", 0.6667, 0.3333, 0.0684], ["N", 0.8333, 0.6667, 0.0684], ["N", 0.8333, 0.1667, 0.0684], ["Ga", 0.0, 0.5, 0.1097], ["Ga", 0.1667, 0.8333, 0.1097], ["Ga", 0.0, 0.0, 0.1097], ["Ga", 0.1667, 0.3333, 0.1097], ["Ga", 0.3333, 0.6667, 0.1097], ["Ga", 0.3333, 0.1667, 0.1097], ["Ga", 0.5, 0.5, 0.1097], ["Ga", 0.6667, 0.8333, 0.1097], ["Ga", 0.5, 0.0, 0.1097], ["Ga", 0.6667, 0.3333, 0.1097], ["Ga", 0.8333, 0.6667, 0.1097], ["Ga", 0.8333, 0.1667, 0.1097], ["N", 0.1667, 0.6667, 0.1232], ["N", 0.3333, 1.0, 0.1232], ["N", 0.1667, 0.1667, 0.1232], ["N", 0.3333, 0.5, 0.1232], ["N", 0.5, 0.8333, 0.1232], ["N", 0.5, 0.3333, 0.1232], ["N", 0.6667, 0.6667, 0.1232], ["N", 0.8333, 1.0, 0.1232], ["N", 0.6667, 0.1667, 0.1232], ["N", 0.8333, 0.5, 0.1232], ["N", 0.0, 0.8333, 0.1232], ["N", 1.0, 0.3333, 0.1232], ["Ga", 0.1667, 0.6667, 0.1645], ["Ga", 0.3333, 1.0, 0.1645], ["Ga", 0.1667, 0.1667, 0.1645], ["Ga", 0.3333, 0.5, 0.1645], ["Ga", 0.5, 0.8333, 0.1645], ["Ga", 0.5, 0.3333, 0.1645], ["Ga", 0.6667, 0.6667, 0.1645], ["Ga", 0.8333, 1.0, 0.1645], ["Ga", 0.6667, 0.1667, 0.1645], ["Ga", 0.8333, 0.5, 0.1645], ["Ga", 0.0, 0.8333, 0.1645], ["Ga", 1.0, 0.3333, 0.1645], ["N", 0.0, 0.5, 0.178], ["N", 0.1667, 0.8333, 0.178], ["N", 0.0, 0.0, 0.178], ["N", 0.1667, 0.3333, 0.178], ["N", 0.3333, 0.6667, 0.178], ["N", 0.3333, 0.1667, 0.178], ["N", 0.5, 0.5, 0.178], ["N", 0.6667, 0.8333, 0.178], ["N", 0.5, 0.0, 0.178], ["N", 0.6667, 0.3333, 0.178], ["N", 0.8333, 0.6667, 0.178], ["N", 0.8333, 0.1667, 0.178], ["Ga", 0.0, 0.5, 0.2194], ["Ga", 0.1667, 0.8333, 0.2194], ["Ga", 0.0, 0.0, 0.2194], ["Ga", 0.1667, 0.3333, 0.2194], ["Ga", 0.3333, 0.6667, 0.2194], ["Ga", 0.3333, 0.1667, 0.2194], ["Ga", 0.5, 0.5, 0.2194], ["Ga", 0.6667, 0.8333, 0.2194], ["Ga", 0.5, 0.0, 0.2194], ["Ga", 0.6667, 0.3333, 0.2194], ["Ga", 0.8333, 0.6667, 0.2194], ["Ga", 0.8333, 0.1667, 0.2194], ["N", 0.1667, 0.6667, 0.2329], ["N", 0.3333, 1.0, 0.2329], ["N", 0.1667, 0.1667, 0.2329], ["N", 0.3333, 0.5, 0.2329], ["N", 0.5, 0.8333, 0.2329], ["N", 0.5, 0.3333, 0.2329], ["N", 0.6667, 0.6667, 0.2329], ["N", 0.8333, 1.0, 0.2329], ["N", 0.6667, 0.1667, 0.2329], ["N", 0.8333, 0.5, 0.2329], ["N", 0.0, 0.8333, 0.2329], ["N", 1.0, 0.3333, 0.2329], ["H", 0.3333, 1.0, 0.2544], ["H", 0.1667, 0.1667, 0.2544], ["H", 0.3333, 0.5, 0.2544], ["H", 0.5, 0.8333, 0.2544], ["H", 0.6667, 0.6667, 0.2544], ["H", 0.6667, 0.1667, 0.2544], ["H", 0.8333, 0.5, 0.2544], ["H", 0.0, 0.8333, 0.2544], ["H", 1.0, 0.3333, 0.2544], ["Ca", 0.5268, 0.6943, 0.7323], ["O", 0.3359, 0.1841, 0.7883], ["Zr", 0.1307, 0.0887, 0.7753], ["Zr", 0.9982, 0.1191, 0.8327], ["O", 0.0369, 0.3024, 0.8501], ["O", 0.9591, 0.6141, 0.743], ["Ca", 0.9048, 0.8061, 0.7261], ["Ca", 0.1891, 0.7642, 0.7486], ["Zr", 0.2231, 0.0892, 0.7091], ["O", 0.1283, 0.9465, 0.743], ["O", 0.989, 0.5503, 0.83], ["O", 0.7817, 0.3465, 0.9068], ["O", 0.4945, 0.0058, 0.6295], ["O", 0.7631, 0.3401, 0.6894], ["Zr", 0.0003, 0.7436, 0.656], ["O", 0.0073, 0.8858, 0.9085], ["Zr", 0.7932, 0.833, 0.789], ["O", 0.5082, 0.2113, 0.9112], ["O", 0.5829, 0.7347, 0.8006], ["O", 0.3061, 0.1705, 0.9602], ["O", 0.2788, 0.607, 0.7371], ["O", 0.8266, 0.6275, 0.6307], ["O", 0.1728, 0.3229, 0.6316], ["O", 0.8484, 0.6564, 0.9598], ["O", 0.2081, 0.767, 0.7965], ["O", 0.325, 0.0135, 0.8473], ["Zr", 0.4849, 0.3297, 0.7574], ["O", 0.6664, 0.3587, 0.7447], ["Ca", 0.6529, 0.6392, 0.9397], ["O", 0.1657, 0.9223, 0.6824], ["O", 0.3954, 0.1919, 0.6796], ["Zr", 0.4402, 0.191, 0.8258], ["O", 0.3159, 0.667, 0.9603], ["Zr", 0.0403, 0.742, 0.8196], ["O", 0.5914, 0.2124, 0.8577], ["Zr", 0.1668, 0.5081, 0.9396], ["Zr", 0.1467, 0.9918, 0.9396], ["O", 0.8592, 0.7162, 0.6839], ["Ca", 0.0928, 0.4344, 0.8094], ["O", 0.1809, 0.8563, 0.9613], ["Zr", 0.4714, 0.0252, 0.8803], ["O", 0.3647, 0.5453, 0.8367], ["O", 0.5721, 0.4236, 0.7961], ["Ca", 0.9491, 0.0855, 0.6557], ["O", 0.5028, 0.0522, 0.9648], ["Ca", 0.497, 0.6865, 0.8816], ["O", 0.1978, 0.1558, 0.8449], ["O", 0.4919, 0.4712, 0.6338], ["O", 0.4232, 0.4511, 0.7377], ["Ca", 0.6695, 0.6653, 0.6577], ["O", 0.4731, 0.4708, 0.9624], ["O", 0.3271, 0.1617, 0.6286], ["Ca", 0.2707, 0.3555, 0.8684], ["Ca", 0.8038, 0.4903, 0.7804], ["Ca", 0.3706, 0.8695, 0.9394], ["O", 0.0181, 0.9516, 0.8059], ["Ca", 0.9572, 0.4362, 0.8725], ["O", 0.3945, 0.1552, 0.7338], ["Zr", 0.8392, 0.7725, 0.8806], ["O", 0.7042, 0.3665, 0.9602], ["O", 0.7257, 0.1027, 0.7464], ["O", 0.9992, 0.003, 0.9611], ["O", 0.4574, 0.9636, 0.6822], ["O", 0.5439, 0.1019, 0.8025], ["Ca", 0.8108, 0.9829, 0.9346], ["Zr", 0.5153, 0.8467, 0.6566], ["Zr", 0.2348, 0.422, 0.7222], ["O", 0.8502, 0.69, 0.8021], ["O", 0.8715, 0.3295, 0.79], ["Zr", 0.6543, 0.183, 0.9383], ["O", 0.4833, 0.3677, 0.8497], ["Zr", 0.3416, 0.0135, 0.6547], ["O", 0.1466, 0.2062, 0.7372], ["O", 0.0344, 0.7999, 0.8585], ["O", 0.7987, 0.0236, 0.8096], ["Zr", 0.9144, 0.13, 0.7311], ["O", 0.9416, 0.9764, 0.8638], ["O", 0.8395, 0.1874, 0.6322], ["O", 0.9142, 0.993, 0.7592], ["O", 0.1766, 0.3463, 0.9594], ["O", 0.6685, 0.8478, 0.6324], ["O", 0.0051, 0.5195, 0.629], ["Zr", 0.3203, 0.3128, 0.6561], ["O", 0.7212, 0.7296, 0.7534], ["Zr", 0.3366, 0.3376, 0.9343], ["O", 0.7054, 0.7961, 0.9037], ["Zr", 0.8782, 0.5226, 0.9355], ["O", 0.3608, 0.6936, 0.6328], ["Ca", 0.4225, 0.8164, 0.8181], ["O", 0.0917, 0.23, 0.7953], ["O", 0.6704, 0.6646, 0.8532], ["Zr", 0.9222, 0.4744, 0.7122], ["O", 0.7834, 0.5769, 0.9003], ["O", 0.2694, 0.4702, 0.9088], ["O", 0.8666, 0.0117, 0.7001], ["O", 0.2118, 0.1638, 0.9063], ["O", 0.4605, 0.8541, 0.8629], ["Ca", 0.7983, 0.3579, 0.6443], ["Zr", 0.1584, 0.0021, 0.8745], ["O", 0.0427, 0.6022, 0.6824], ["Zr", 0.6083, 0.3737, 0.887], ["O", 0.0125, 0.3501, 0.7191], ["Ca", 0.5831, 0.1647, 0.7128], ["O", 0.0571, 0.5607, 0.912], ["O", 0.6569, 0.8198, 0.961], ["O", 0.5877, 0.0107, 0.9122], ["O", 0.4921, 0.4529, 0.9043], ["O", 0.9845, 0.9304, 0.6323], ["O", 0.5556, 0.7494, 0.6861], ["O", 0.9991, 0.4872, 0.9638], ["O", 0.1897, 0.8438, 0.6308], ["Ca", 0.1728, 0.5246, 0.655], ["O", 0.8067, 0.1614, 0.9587], ["Zr", 0.5397, 0.555, 0.823], ["Zr", 0.7295, 0.1385, 0.7886], ["O", 0.1542, 0.1835, 0.6818], ["O", 0.3046, 0.4622, 0.6833], ["O", 0.285, 0.9544, 0.9026]]}, "structure_after_r2scan": {"lattice_angstrom": [[9.567, 5.524, 0.0], [-9.567, 5.524, 0.0], [0.0, 0.0, 47.358]], "sites_fractional": [["Ga", 0.0054, 0.504, 0.5929], ["Ga", 0.1692, 0.8324, 0.592], ["Ga", 0.9987, 0.9886, 0.5944], ["Ga", 0.1673, 0.3297, 0.593], ["Ga", 0.3386, 0.67, 0.5939], ["Ga", 0.3291, 0.1622, 0.5905], ["Ga", 0.5003, 0.4988, 0.5957], ["Ga", 0.6714, 0.8385, 0.5936], ["Ga", 0.4994, 0.9992, 0.5916], ["Ga", 0.6643, 0.3323, 0.5819], ["Ga", 0.8361, 0.6657, 0.593], ["Ga", 0.8389, 0.1684, 0.5942], ["N", 0.1722, 0.6674, 0.579], ["N", 0.3339, 0.999, 0.5778], ["N", 0.1623, 0.1617, 0.5788], ["N", 0.336, 0.5004, 0.5804], ["N", 0.5029, 0.8342, 0.5789], ["N", 0.4971, 0.3336, 0.5783], ["N", 0.6671, 0.666, 0.5808], ["N", 0.8369, 0.002, 0.5795], ["N", 0.6687, 0.1657, 0.5787], ["N", 0.8351, 0.4983, 0.578], ["N", 0.0015, 0.8265, 0.5781], ["N", 0.0038, 0.3362, 0.5794], ["Ga", 0.1682, 0.6672, 0.538], ["Ga", 0.3329, 0.9992, 0.5372], ["Ga", 0.1644, 0.1655, 0.5379], ["Ga", 0.3335, 0.5004, 0.5387], ["Ga", 0.5002, 0.8325, 0.538], ["Ga", 0.4966, 0.334, 0.5366], ["Ga", 0.6664, 0.6668, 0.5389], ["Ga", 0.8342, 0.0001, 0.5385], ["Ga", 0.6674, 0.1634, 0.5368], ["Ga", 0.8369, 0.5032, 0.5366], ["Ga", 0.0005, 0.8333, 0.5377], ["Ga", 0.0008, 0.3337, 0.5383], ["N", 0.0, 0.5, 0.5241], ["N", 0.1667, 0.8333, 0.5241], ["N", 0.0, 0.0, 0.5241], ["N", 0.1667, 0.3333, 0.5241], ["N", 0.3333, 0.6667, 0.5241], ["N", 0.3333, 0.1667, 0.5241], ["N", 0.5, 0.5, 0.5241], ["N", 0.6667, 0.8333, 0.5241], ["N", 0.5, 0.0, 0.5241], ["N", 0.6667, 0.3333, 0.5241], ["N", 0.8333, 0.6667, 0.5241], ["N", 0.8333, 0.1667, 0.5241], ["Ga", 0.0, 0.5, 0.4828], ["Ga", 0.1667, 0.8333, 0.4828], ["Ga", 0.0, 0.0, 0.4828], ["Ga", 0.1667, 0.3333, 0.4828], ["Ga", 0.3333, 0.6667, 0.4828], ["Ga", 0.3333, 0.1667, 0.4828], ["Ga", 0.5, 0.5, 0.4828], ["Ga", 0.6667, 0.8333, 0.4828], ["Ga", 0.5, 0.0, 0.4828], ["Ga", 0.6667, 0.3333, 0.4828], ["Ga", 0.8333, 0.6667, 0.4828], ["Ga", 0.8333, 0.1667, 0.4828], ["N", 0.1667, 0.6667, 0.4693], ["N", 0.3333, 1.0, 0.4693], ["N", 0.1667, 0.1667, 0.4693], ["N", 0.3333, 0.5, 0.4693], ["N", 0.5, 0.8333, 0.4693], ["N", 0.5, 0.3333, 0.4693], ["N", 0.6667, 0.6667, 0.4693], ["N", 0.8333, 1.0, 0.4693], ["N", 0.6667, 0.1667, 0.4693], ["N", 0.8333, 0.5, 0.4693], ["N", 0.0, 0.8333, 0.4693], ["N", 1.0, 0.3333, 0.4693], ["Ga", 0.1667, 0.6667, 0.4279], ["Ga", 0.3333, 1.0, 0.4279], ["Ga", 0.1667, 0.1667, 0.4279], ["Ga", 0.3333, 0.5, 0.4279], ["Ga", 0.5, 0.8333, 0.4279], ["Ga", 0.5, 0.3333, 0.4279], ["Ga", 0.6667, 0.6667, 0.4279], ["Ga", 0.8333, 1.0, 0.4279], ["Ga", 0.6667, 0.1667, 0.4279], ["Ga", 0.8333, 0.5, 0.4279], ["Ga", 0.0, 0.8333, 0.4279], ["Ga", 1.0, 0.3333, 0.4279], ["N", 0.0, 0.5, 0.4144], ["N", 0.1667, 0.8333, 0.4144], ["N", 0.0, 0.0, 0.4144], ["N", 0.1667, 0.3333, 0.4144], ["N", 0.3333, 0.6667, 0.4144], ["N", 0.3333, 0.1667, 0.4144], ["N", 0.5, 0.5, 0.4144], ["N", 0.6667, 0.8333, 0.4144], ["N", 0.5, 0.0, 0.4144], ["N", 0.6667, 0.3333, 0.4144], ["N", 0.8333, 0.6667, 0.4144], ["N", 0.8333, 0.1667, 0.4144], ["Ga", 0.0, 0.5, 0.3731], ["Ga", 0.1667, 0.8333, 0.3731], ["Ga", 0.0, 0.0, 0.3731], ["Ga", 0.1667, 0.3333, 0.3731], ["Ga", 0.3333, 0.6667, 0.3731], ["Ga", 0.3333, 0.1667, 0.3731], ["Ga", 0.5, 0.5, 0.3731], ["Ga", 0.6667, 0.8333, 0.3731], ["Ga", 0.5, 0.0, 0.3731], ["Ga", 0.6667, 0.3333, 0.3731], ["Ga", 0.8333, 0.6667, 0.3731], ["Ga", 0.8333, 0.1667, 0.3731], ["N", 0.1667, 0.6667, 0.3596], ["N", 0.3333, 1.0, 0.3596], ["N", 0.1667, 0.1667, 0.3596], ["N", 0.3333, 0.5, 0.3596], ["N", 0.5, 0.8333, 0.3596], ["N", 0.5, 0.3333, 0.3596], ["N", 0.6667, 0.6667, 0.3596], ["N", 0.8333, 1.0, 0.3596], ["N", 0.6667, 0.1667, 0.3596], ["N", 0.8333, 0.5, 0.3596], ["N", 0.0, 0.8333, 0.3596], ["N", 1.0, 0.3333, 0.3596], ["H", 0.3333, 1.0, 0.338], ["H", 0.1667, 0.1667, 0.338], ["H", 0.3333, 0.5, 0.338], ["H", 0.5, 0.8333, 0.338], ["H", 0.6667, 0.6667, 0.338], ["H", 0.6667, 0.1667, 0.338], ["H", 0.8333, 0.5, 0.338], ["H", 0.0, 0.8333, 0.338], ["H", 1.0, 0.3333, 0.338], ["Ga", 0.9982, 0.4986, 0.0028], ["Ga", 0.1658, 0.8352, 0.0003], ["Ga", 0.9977, 0.0012, 0.0003], ["Ga", 0.1654, 0.3326, 0.9997], ["Ga", 0.3324, 0.6686, 0.0001], ["Ga", 0.3318, 0.1672, 0.9995], ["Ga", 0.4955, 0.4971, 0.0011], ["Ga", 0.6639, 0.8324, 0.999], ["Ga", 0.5003, 0.0076, 0.002], ["Ga", 0.67, 0.3388, 0.9997], ["Ga", 0.835, 0.6671, 0.9992], ["Ga", 0.8298, 0.1665, 0.9979], ["N", 0.166, 0.6686, 0.0138], ["N", 0.3303, 0.0021, 0.0143], ["N", 0.1659, 0.1682, 0.0136], ["N", 0.3303, 0.5014, 0.0137], ["N", 0.4979, 0.8361, 0.0131], ["N", 0.4999, 0.3313, 0.0132], ["N", 0.6658, 0.6645, 0.013], ["N", 0.8309, 0.0014, 0.0129], ["N", 0.67, 0.1727, 0.0139], ["N", 0.8337, 0.5025, 0.0145], ["N", 0.9985, 0.8341, 0.0133], ["N", 0.9979, 0.3295, 0.0133], ["Ga", 0.1671, 0.6676, 0.0549], ["Ga", 0.3326, 0.0005, 0.055], ["Ga", 0.1667, 0.167, 0.0546], ["Ga", 0.3326, 0.5001, 0.0548], ["Ga", 0.5, 0.8335, 0.0545], ["Ga", 0.5001, 0.3325, 0.0546], ["Ga", 0.6671, 0.6666, 0.0543], ["Ga", 0.8329, 0.0006, 0.0542], ["Ga", 0.6682, 0.1682, 0.0547], ["Ga", 0.8327, 0.5005, 0.0551], ["Ga", 0.9995, 0.8332, 0.0545], ["Ga", 0.9994, 0.3315, 0.0546], ["N", 0.0, 0.5, 0.0684], ["N", 0.1667, 0.8333, 0.0684], ["N", 0.0, 0.0, 0.0684], ["N", 0.1667, 0.3333, 0.0684], ["N", 0.3333, 0.6667, 0.0684], ["N", 0.3333, 0.1667, 0.0684], ["N", 0.5, 0.5, 0.0684], ["N", 0.6667, 0.8333, 0.0684], ["N", 0.5, 0.0, 0.0684], ["N", 0.6667, 0.3333, 0.0684], ["N", 0.8333, 0.6667, 0.0684], ["N", 0.8333, 0.1667, 0.0684], ["Ga", 0.0, 0.5, 0.1097], ["Ga", 0.1667, 0.8333, 0.1097], ["Ga", 0.0, 0.0, 0.1097], ["Ga", 0.1667, 0.3333, 0.1097], ["Ga", 0.3333, 0.6667, 0.1097], ["Ga", 0.3333, 0.1667, 0.1097], ["Ga", 0.5, 0.5, 0.1097], ["Ga", 0.6667, 0.8333, 0.1097], ["Ga", 0.5, 0.0, 0.1097], ["Ga", 0.6667, 0.3333, 0.1097], ["Ga", 0.8333, 0.6667, 0.1097], ["Ga", 0.8333, 0.1667, 0.1097], ["N", 0.1667, 0.6667, 0.1232], ["N", 0.3333, 1.0, 0.1232], ["N", 0.1667, 0.1667, 0.1232], ["N", 0.3333, 0.5, 0.1232], ["N", 0.5, 0.8333, 0.1232], ["N", 0.5, 0.3333, 0.1232], ["N", 0.6667, 0.6667, 0.1232], ["N", 0.8333, 1.0, 0.1232], ["N", 0.6667, 0.1667, 0.1232], ["N", 0.8333, 0.5, 0.1232], ["N", 0.0, 0.8333, 0.1232], ["N", 1.0, 0.3333, 0.1232], ["Ga", 0.1667, 0.6667, 0.1645], ["Ga", 0.3333, 1.0, 0.1645], ["Ga", 0.1667, 0.1667, 0.1645], ["Ga", 0.3333, 0.5, 0.1645], ["Ga", 0.5, 0.8333, 0.1645], ["Ga", 0.5, 0.3333, 0.1645], ["Ga", 0.6667, 0.6667, 0.1645], ["Ga", 0.8333, 1.0, 0.1645], ["Ga", 0.6667, 0.1667, 0.1645], ["Ga", 0.8333, 0.5, 0.1645], ["Ga", 0.0, 0.8333, 0.1645], ["Ga", 1.0, 0.3333, 0.1645], ["N", 0.0, 0.5, 0.178], ["N", 0.1667, 0.8333, 0.178], ["N", 0.0, 0.0, 0.178], ["N", 0.1667, 0.3333, 0.178], ["N", 0.3333, 0.6667, 0.178], ["N", 0.3333, 0.1667, 0.178], ["N", 0.5, 0.5, 0.178], ["N", 0.6667, 0.8333, 0.178], ["N", 0.5, 0.0, 0.178], ["N", 0.6667, 0.3333, 0.178], ["N", 0.8333, 0.6667, 0.178], ["N", 0.8333, 0.1667, 0.178], ["Ga", 0.0, 0.5, 0.2194], ["Ga", 0.1667, 0.8333, 0.2194], ["Ga", 0.0, 0.0, 0.2194], ["Ga", 0.1667, 0.3333, 0.2194], ["Ga", 0.3333, 0.6667, 0.2194], ["Ga", 0.3333, 0.1667, 0.2194], ["Ga", 0.5, 0.5, 0.2194], ["Ga", 0.6667, 0.8333, 0.2194], ["Ga", 0.5, 0.0, 0.2194], ["Ga", 0.6667, 0.3333, 0.2194], ["Ga", 0.8333, 0.6667, 0.2194], ["Ga", 0.8333, 0.1667, 0.2194], ["N", 0.1667, 0.6667, 0.2329], ["N", 0.3333, 1.0, 0.2329], ["N", 0.1667, 0.1667, 0.2329], ["N", 0.3333, 0.5, 0.2329], ["N", 0.5, 0.8333, 0.2329], ["N", 0.5, 0.3333, 0.2329], ["N", 0.6667, 0.6667, 0.2329], ["N", 0.8333, 1.0, 0.2329], ["N", 0.6667, 0.1667, 0.2329], ["N", 0.8333, 0.5, 0.2329], ["N", 0.0, 0.8333, 0.2329], ["N", 1.0, 0.3333, 0.2329], ["H", 0.3333, 1.0, 0.2544], ["H", 0.1667, 0.1667, 0.2544], ["H", 0.3333, 0.5, 0.2544], ["H", 0.5, 0.8333, 0.2544], ["H", 0.6667, 0.6667, 0.2544], ["H", 0.6667, 0.1667, 0.2544], ["H", 0.8333, 0.5, 0.2544], ["H", 0.0, 0.8333, 0.2544], ["H", 1.0, 0.3333, 0.2544], ["Ca", 0.5214, 0.6842, 0.7321], ["O", 0.3284, 0.1788, 0.7888], ["Zr", 0.1254, 0.0852, 0.7755], ["Zr", 0.9899, 0.1224, 0.8327], ["O", 0.0263, 0.3066, 0.849], ["O", 0.9546, 0.6034, 0.745], ["Ca", 0.8994, 0.8017, 0.7243], ["Ca", 0.1825, 0.754, 0.7492], ["Zr", 0.216, 0.0786, 0.7091], ["O", 0.1205, 0.9397, 0.7433], ["O", 0.9624, 0.5421, 0.8276], ["O", 0.777, 0.3416, 0.9075], ["O", 0.4911, 0.0017, 0.6301], ["O", 0.7606, 0.3266, 0.6895], ["Zr", 0.004, 0.7102, 0.6576], ["O", 0.0042, 0.8911, 0.9084], ["Zr", 0.787, 0.8314, 0.7884], ["O", 0.5045, 0.2069, 0.9109], ["O", 0.5765, 0.7294, 0.7998], ["O", 0.3053, 0.1704, 0.9604], ["O", 0.275, 0.5986, 0.7401], ["O", 0.8325, 0.6309, 0.6308], ["O", 0.1764, 0.323, 0.632], ["O", 0.8418, 0.6495, 0.9601], ["O", 0.1948, 0.7524, 0.7975], ["O", 0.3241, 0.0317, 0.8479], ["Zr", 0.4815, 0.3195, 0.7579], ["O", 0.6655, 0.3544, 0.7445], ["Ca", 0.649, 0.637, 0.9395], ["O", 0.1595, 0.908, 0.6831], ["O", 0.3928, 0.1829, 0.6803], ["Zr", 0.4507, 0.205, 0.8248], ["O", 0.3115, 0.6653, 0.9604], ["Zr", 0.0274, 0.741, 0.8187], ["O", 0.5936, 0.2175, 0.8578], ["Zr", 0.163, 0.5059, 0.9394], ["Zr", 0.1499, 0.9929, 0.9388], ["O", 0.8572, 0.6801, 0.6852], ["Ca", 0.0784, 0.4321, 0.8071], ["O", 0.1802, 0.8568, 0.9613], ["Zr", 0.4634, 0.0268, 0.8793], ["O", 0.3736, 0.5585, 0.8377], ["O", 0.5659, 0.4113, 0.7975], ["Ca", 0.9489, 0.0863, 0.6557], ["O", 0.4999, 0.0453, 0.9644], ["Ca", 0.5046, 0.7028, 0.881], ["O", 0.1842, 0.1627, 0.8457], ["O", 0.4947, 0.4724, 0.6346], ["O", 0.4157, 0.4419, 0.7406], ["Ca", 0.683, 0.673, 0.6574], ["O", 0.47, 0.4709, 0.9629], ["O", 0.3297, 0.16, 0.629], ["Ca", 0.2692, 0.3641, 0.868], ["Ca", 0.7983, 0.4818, 0.7822], ["Ca", 0.3659, 0.8656, 0.9383], ["O", 0.0126, 0.9421, 0.8054], ["Ca", 0.9444, 0.4376, 0.8713], ["O", 0.3881, 0.146, 0.7343], ["Zr", 0.8397, 0.7726, 0.8807], ["O", 0.6997, 0.3589, 0.9604], ["O", 0.7158, 0.0892, 0.744], ["O", 0.0019, 0.0013, 0.9613], ["O", 0.4476, 0.9516, 0.6825], ["O", 0.5568, 0.1312, 0.8004], ["Ca", 0.8163, 0.9808, 0.9349], ["Zr", 0.5076, 0.8369, 0.6568], ["Zr", 0.2291, 0.4149, 0.7241], ["O", 0.8262, 0.68, 0.8036], ["O", 0.8725, 0.3219, 0.7859], ["Zr", 0.6501, 0.1759, 0.9377], ["O", 0.4818, 0.3738, 0.8505], ["Zr", 0.3348, 0.0055, 0.6548], ["O", 0.1398, 0.1979, 0.7367], ["O", 0.033, 0.7996, 0.858], ["O", 0.7906, 0.0203, 0.8092], ["Zr", 0.9079, 0.1203, 0.73], ["O", 0.9352, 0.9747, 0.8631], ["O", 0.8419, 0.1907, 0.6322], ["O", 0.9095, 0.9943, 0.7598], ["O", 0.1723, 0.3453, 0.9598], ["O", 0.6629, 0.846, 0.6324], ["O", 0.0021, 0.5238, 0.6314], ["Zr", 0.3227, 0.3089, 0.6567], ["O", 0.719, 0.7302, 0.7525], ["Zr", 0.334, 0.3381, 0.9346], ["O", 0.7072, 0.7968, 0.9042], ["Zr", 0.873, 0.5163, 0.9357], ["O", 0.3504, 0.6848, 0.6335], ["Ca", 0.4024, 0.7744, 0.8187], ["O", 0.0866, 0.2272, 0.7953], ["O", 0.669, 0.6706, 0.8537], ["Zr", 0.9112, 0.4628, 0.7142], ["O", 0.7842, 0.5751, 0.8998], ["O", 0.2691, 0.4693, 0.9095], ["O", 0.8724, 0.9952, 0.7001], ["O", 0.2109, 0.1652, 0.9064], ["O", 0.4527, 0.8569, 0.8614], ["Ca", 0.7874, 0.3469, 0.6447], ["Zr", 0.1529, 0.008, 0.8737], ["O", 0.0493, 0.5863, 0.6854], ["Zr", 0.6049, 0.3727, 0.8874], ["O", 0.0061, 0.3416, 0.7205], ["Ca", 0.5749, 0.1559, 0.7121], ["O", 0.0508, 0.5544, 0.9118], ["O", 0.6594, 0.8191, 0.9614], ["O", 0.577, 0.0036, 0.9115], ["O", 0.4928, 0.4514, 0.9058], ["O", 0.9768, 0.9401, 0.631], ["O", 0.5554, 0.7439, 0.686], ["O", 0.9969, 0.4869, 0.964], ["O", 0.1809, 0.8376, 0.6311], ["Ca", 0.1692, 0.5076, 0.656], ["O", 0.8036, 0.1569, 0.9585], ["Zr", 0.5459, 0.5576, 0.8232], ["Zr", 0.7253, 0.1333, 0.7861], ["O", 0.154, 0.1754, 0.6809], ["O", 0.3016, 0.4527, 0.6853], ["O", 0.2786, 0.9529, 0.9025]]}, "definitions": "The barrier for holes is the channel's valence edge less the insulator's, and that for electrons is the insulator's conduction edge less the channel's. By our own rule, the glass's valence edge passes over one filled level for every 20 anions, which in oxides usually puts it 0.2 to 0.7 eV under the highest, and with nitrogen can put it further. Its conduction edge passes over up to as many empty levels that are spread over fewer than ten atoms.", "run_times": ["r²SCAN and HSE06 on the channel's crystal (4 atoms): 11 s on 16 vCPUs (Intel Xeon).", "melt, quench and vibrations of the glass with PET-MAD, 6 runs (104 atoms): 931 to 984 s each on 4 vCPUs (Intel Xeon).", "r²SCAN relaxation of the glass in the DFT code, 6 runs (104 atoms): 106 to 472 s each on 16 vCPUs (AMD EPYC, Intel Xeon).", "levels of the glass in the DFT code, once with HSE06 and twice with dielectric-dependent PBE0, 6 runs (104 atoms): 231 to 384 s each on 16 vCPUs (AMD EPYC).", "melt and quench of the insulator on the channel with PET-MAD, 10 runs (286 atoms): 710 to 1,575 s each on 16 vCPUs (AMD EPYC, Intel Xeon).", "r²SCAN relaxation of the stack in the DFT code, 10 runs (376 atoms): 304 to 622 s each on 16 vCPUs (AMD EPYC, Intel Xeon)."]}